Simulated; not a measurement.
{"formula": "SrBe2As2", "space_group": "P-3m1", "property": "refractive index and optical absorption", "method": {"name": "r²SCAN by independent particles, moved to HSE06's gap, without excitons, local fields, phonons or spin–orbit coupling", "program": "dft", "known_error": "In our tests on 54 crystals with direct gaps over 1.2 eV, it missed the refractive index measured below the gap by 3% on average, while Abbe numbers were about a quarter too high, and absorption near the edge was often only half the measured."}, "notes": ["The onsets share the error of HSE06's gap. In our tests on 150 semiconductors to which it gave 1 to 4 eV, HSE06 missed the measured gap by 0.3 eV on average, and was up to about 1 eV too narrow in ionic ones."], "caution": "Some of these results are doubtful; see the notes after them.", "structure": {"cell": {"a": 3.945, "c": 7.095}, "sites": [["Sr", "1a", 0, 0, 0], ["Be", "2d", "1/3", "2/3", 0.3804], ["As", "2d", "1/3", "2/3", 0.7082]], "relaxed_in": "r²SCAN", "starting_structure": "a calculated one from the Open Quantum Materials Database"}, "values": {"refractive_index_at_long_wavelengths": 2.99, "electronic_permittivity": 8.96, "refractive_index_at_589_nm": 3.55, "refractive_index_at_589_nm_by_polarisation": {"across c": 3.36, "along c": 3.9}, "birefringence_at_long_wavelengths": 0.157, "birefringence_at_589_nm": 0.538, "abbe_number": null, "onset_of_direct_absorption_at_1_per_μm_eV": 2.12, "onset_above_band_gap_eV": 0.98, "onset_of_direct_absorption_at_10_per_μm_eV": 2.47, "direct_absorption_at_589_nm_per_μm": 0.63, "efficiency_of_an_ideal_solar_cell_0.5_μm_thick_by_direct_absorption_percent": 9.8}, "ground_state": {"method": "r²SCAN", "program": "dft", "energy_above_hull_meV_per_atom": 15, "magnetic_order": "none"}, "notes_on_the_results": {"notes": ["Every transition is moved up by 0.26 eV, which makes the least direct gap 1.70 eV, as in HSE06. The band gap in HSE06 is 1.14 eV, and without phonons nothing is absorbed between the two.", "The transition across r²SCAN's least direct gap, at Γ, is weak: its Kane energy 2|p|²/m is 0.06 eV, as a mean over polarisations (0.09 across c and 0.00 along c). That is summed over the 2 transitions within about 0.03 eV of the lowest. The first transition at that point whose mean Kane energy is 1 eV or more lies 0.42 eV higher.", "Direct absorption that is under 1 per μm, but can still matter in a thick piece, begins at the least direct gap of 1.70 eV.", "Some polarisation reaches 1 per μm at 2.09 eV, and at 2.38 eV all of them do, a spread of 0.30 eV. By axis, it is first reached at 2.38 eV across c and 2.09 eV along c.", "Up to 9 eV, the mean ε₂, smoothed by 0.1 eV, has peaks of 7.3 at 2.8 eV, 15 at 4.3 eV and 15 at 5.7 eV.", "Light of 589 nm lies above the direct gap, so the index there is the real part of a complex one, which we haven't tested and which can change fast with the wavelength. The mean index rises by 0.6086 from 656 to 486 nm, for an Abbe number of 4.2, which doesn't count, since the crystal absorbs at or near those wavelengths.", "Sunlight (AM1.5G) offers 42.9 mA/cm² above the band gap of 1.14 eV, of which a film 500 nm thick on a mirror, with no reflection at its front, absorbs 13.1 by direct transitions. With only the radiative loss of a perfect absorber with that gap, a film's efficiency would be 9.8%. With so indirect a gap a real film also absorbs with a phonon's help, as silicon does, and could be far more efficient.", "Spin–orbit coupling, which is left out, narrows the least direct gap by 0.11 eV, and may move the onsets by as much.", "The remaining notes are on the crystal's structure and ground state.", "The crystal lies 15 meV per atom above another structure of this formula, one from OQMD in space group I4/mmm.", "At its size, the gap in r²SCAN is typically 20 to 40% too narrow, by our tests, and can be under half the real one."]}, "run_times": {"this_property": ["HSE06 single point with band energies (5 atoms, 196 k-points, bands at 2 k-points): 19 s on 16 vCPUs (Intel Xeon).", "r²SCAN single point with independent-particle optics (5 atoms, 375 k-points, 47 bands, k·p interpolation between the k-points): 33 s on 4 vCPUs (Intel Xeon).", "r²SCAN single point with independent-particle optics (5 atoms, 375 k-points, 1 k-point for the optics, 13 empty bands): 7 s on 4 vCPUs (Intel Xeon).", "Together these used 7.7 vCPU-minutes."]}}